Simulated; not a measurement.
{"formula": "La3CuGeSe7", "space_group": "P6_3", "property": "the gap and the moments in a hybrid functional", "method": {"name": "a hybrid functional, starting from the crystal as relaxed in r²SCAN+rVV10", "program": "dft", "settings": {"hybrid": "r2SCANh"}, "run_in": "r²SCANh", "as_run": ["The DFT code calculated the crystal as relaxed in r²SCAN+rVV10, with no atom moved, in r²SCANh, which has 10% exact exchange at every range, with the rest of exchange and correlation from r²SCAN."], "in_general": "Bands and any moments are made self-consistent in the hybrid from the ground state's magnetic order, with atoms held and without spin–orbit coupling. The less a crystal screens, the more exact exchange it needs. In our tests against 125 nonmagnetic solids' measured gaps, HSE06 was mostly nearer where PBE0 gave under 5 eV, which averaged 0.5 too wide. PBE0 was nearer above. Beyond 6.5 eV both fell short. The DFT code gives the levels and the moments, and our own scripts find the band edges among them."}, "notes": ["The DFT code calculated the crystal as relaxed in r²SCAN+rVV10, with no atom moved, in r²SCANh, which has 10% exact exchange at every range, with the rest of exchange and correlation from r²SCAN."], "structure": {"cell": {"a": 10.718, "c": 6.154}, "sites": [["La", "6c", 0.1306, 0.3562, 0], ["Cu", "2a", 0, 0, 0.0274], ["Ge", "2b", "1/3", "2/3", 0.4147], ["Se", "2b", "1/3", "2/3", 0.7924], ["Se", "6c", 0.0926, 0.2524, 0.5165], ["Se", "6c", 0.1006, 0.5797, 0.2644]], "relaxed_in": "r²SCAN+rVV10", "starting_structure": "a measured one from the Crystallography Open Database"}, "values": {"band_gap_by_r²SCANh_in_eV": 2.13}, "notes_on_the_results": {"notes": ["Band gap (r²SCANh): 2.13 eV, indirect, from a point near k = (0, 0, 0.14) to a point near k = (0, 0, 0.35). At their nearest, the two edges' k-points lie 0.21 Å⁻¹ apart. The least direct gap is 2.18 eV, at a point near k = (0, 0, 0.32). r²SCAN+rVV10's own gap is 1.53 eV, and its least direct gap is 1.57 eV. Here k is in the reciprocal axes of the conventional cell."]}, "run_times": {"this_calculation": ["r²SCANh single point with band energies (24 atoms, 36 k-points, bands at 6 k-points): 2.0 min on 32 vCPUs (AMD EPYC)."]}}